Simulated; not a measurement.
{"formula": "HgSe", "space_group": "F-43m", "property": "the elastic constants, and the bulk, shear and Young's moduli", "method": {"name": "small strains, starting from the crystal as relaxed in revTPSS", "program": "VASP 6.6.1", "run_in": "revTPSS", "as_run": ["VASP strained the relaxed crystal, in revTPSS."], "in_general": "The cell is strained slightly along each independent direction, its atoms are relaxed, and the elastic constants are read from the stresses, in the ground state's own method and magnetic order. The moduli are Hill's means for a dense polycrystal at 0 K. They say how a perfect crystal gives at first, and nothing of when it yields or breaks. Our DFT code, VASP or ABINIT gives the forces and stresses, and our own scripts fit the constants to them. Outside our DFT code they also relax the atoms, and they correct VASP's stress for its cutoff."}, "notes": ["VASP strained the relaxed crystal, in revTPSS."], "structure": {"cell": {"a": 6.196}, "sites": [["Hg", "4a", 0, 0, 0], ["Se", "4c", 0.25, 0.25, 0.25]], "relaxed_in": "revTPSS", "starting_structure": "a measured one from the Crystallography Open Database"}, "values": {"bulk_modulus_in_GPa": 46, "shear_modulus_in_GPa": 13, "Young's_modulus_in_GPa": 35}, "notes_on_the_results": {"notes": ["Elastic constants in GPa (atoms relaxed under strains of about 2%): C₁₁ = 54.8, C₁₂ = 41.5, C₄₄ = 20.1.", "A polycrystal, by Hill's mean: bulk modulus 45.9 GPa, shear modulus 12.9 GPa, Young's modulus 35.4 GPa, Poisson's ratio 0.37."]}, "run_times": {"this_calculation": ["The learned potential PET-OMat, finite-difference Hessian to precondition DFT's relaxation, 2 runs (2 atoms): 8 s each on 4 vCPUs (AMD EPYC).", "VASP, revTPSS relaxation in a fixed cell for the elastic constants, 2 runs (2 atoms, 19×19×19 k-mesh, 3 steps): 8.1 to 13 min each on 16 vCPUs (AMD EPYC).", "Together these used 5.6 vCPU-hours."]}}